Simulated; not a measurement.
{"formula": "In7GaP8", "space_group": "F-43m", "property": "orbital make-up of the electronic states", "method": {"name": "r²SCAN+rVV10, with Löwdin's projections of the states", "program": "our DFT code", "known_error": "In our tests on 61 crystals, our DFT code and VASP agreed within 0.05 eV on a centre and 1 point on a share nine times in ten, but another choice of orbitals often changes a share by 10 to 60% of itself, and typically moves a centre by 0.1 eV, or by 0.3 for an early metal's d and 0.7 for a metal's p."}, "notes": ["Our DFT code projects the states on free atoms' orbitals, made orthogonal by Löwdin's method, and our own script averages over energy, so counts and shares are approximate.", "A shell's centre is the mean energy of the middle 80% of its filled states, over all its element's atoms, and its marks are the means around their 10% and 90% points. Its count includes its share of the bonds, so a formally empty shell has one too.", "Energies are from the valence-band top, and states are counted down to −17 eV. A shell may have gaps between its marks, so its centre is a mean and needn't be a level. Weight in a distant band can pull a mark far out, and the centre too.", "The shares of the highest filled and the lowest empty state are means over any states that are degenerate with them. Those within 0.3 eV can differ, since a flatter band nearby can outweigh that state.", "These states are calculated without spin–orbit coupling, which would split In 5p."], "caution": "Some of these results are doubtful; see the notes after them.", "structure": {"cell": {"a": 11.661}, "sites": [["In", "4a", 0, 0, 0], ["In", "24g", 0.0004, 0.25, 0.25], ["Ga", "4b", 0.5, 0.5, 0.5], ["P", "16e", 0.3804, 0.3804, 0.3804], ["P", "16e", 0.875, 0.875, 0.875]], "relaxed_in": "r²SCAN+rVV10", "starting_structure": "an ordered model of a disordered alloy, made by putting other elements into a structure from the Materials Project or the Crystallography Open Database and relaxing it with the learned potential PET-OMat"}, "values": {"filled_shells": {"In 5s": {"electrons_per_atom": 1.0, "centre_eV": -6.07, "lower_mark_eV": -10.8, "upper_mark_eV": -3.1}, "In 5p": {"electrons_per_atom": 1.7, "centre_eV": null, "lower_mark_eV": null, "upper_mark_eV": -1.2}, "Ga 4s": {"electrons_per_atom": 1.0, "centre_eV": -7.08, "lower_mark_eV": -11.3, "upper_mark_eV": -3.9}, "Ga 4p": {"electrons_per_atom": 1.8, "centre_eV": null, "lower_mark_eV": null, "upper_mark_eV": -1.7}, "P 3p": {"electrons_per_atom": 3.8, "centre_eV": -2.63, "lower_mark_eV": -5.7, "upper_mark_eV": -0.9}}, "shares_within_0.3_eV_of_the_valence_band_top_percent": {"P 3p": 86, "In 5p": 10, "the rest": 3}, "shares_within_0.3_eV_of_the_conduction_band_bottom_percent": {"In 5s": 25, "Ga 4s": 19, "P 3p": 10, "In 5p": 9, "Ga 4p": 1, "the rest": 35}, "shares_of_the_highest_filled_state_percent": {"P 3p": 90, "In 5p": 7, "the rest": 3}, "shares_of_the_lowest_empty_state_percent": {"In 5s": 34, "Ga 4s": 19, "In 5p": 6, "P 3p": 1, "the rest": 40}}, "ground_state": {"method": "r²SCAN+rVV10", "program": "our DFT code", "energy_above_hull_meV_per_atom": 14, "magnetic_order": "none"}, "notes_on_the_results": {"notes": ["Part of In 5p lies far down, among the s bands, which pull its lower mark down to −10.5 eV, and can pull its centre too, which comes out at −4.30 eV, so neither is given as a value.", "Part of Ga 4p lies far down, among the s bands, which pull its lower mark down to −10.4 eV, and can pull its centre too, which comes out at −4.63 eV, so neither is given as a value.", "At the conduction-band bottom the band is so light that few k-points lie near it, so the shares within 0.3 eV of it may be off by 10 points.", "The rest of the states lies in shells that aren't named, such as most elements' outer s, or in no orbital, as between the atoms. At the lowest empty state it is so large that the named shells are a poor description.", "The remaining notes are on the crystal's structure and ground state.", "At its size, the gap in r²SCAN+rVV10 is typically 20 to 40% too narrow, by our tests, and can be under half the real one."]}, "run_times": {"this_property": ["Our DFT code, r²SCAN+rVV10 single point with density of states (16 atoms, 4×4×4 k-mesh, 9×9×9 k-mesh for the density of states): 23 s on 16 vCPUs (AMD EPYC)."]}}